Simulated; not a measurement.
{"formula": "NaVO2F2", "space_group": "P2_1", "property": "point defect", "of": {"defect": "V on Na's site"}, "method": {"name": "DD-RSH-CAM supercell at one k-point, with the atoms held where r²SCAN left them after a search in PBEsol, and corrected for its size", "program": "VASP 6.6.1, with our DFT code for the band gap and the permittivities, and pydefect 0.10.1 for the correction"}, "notes": ["Charges from +4 to +2 were calculated, in a supercell of 72 atoms whose images lie 9.5 Å apart. There, at one mean-value k-point, away from Γ, VASP relaxed 16 defect structures with PBEsol, and then, with r²SCAN, the best at each charge that the defect held. A relaxation stops, often at its first step in the second functional, once it is predicted to gain under 4 meV more in the first or 8 meV in the second, and that gain is counted. One that runs out of steps may have up to 50 meV left. The size correction (after Kumagai and Oba) uses a static permittivity of 6 to 23 by axis.", "The remaining notes are on the crystal's structure and ground state.", "In a chromate or an alkali metal's vanadate, the gap in r²SCAN can be too wide, as four were by 15 to 23% in our tests."], "caution": "Some of these results are doubtful; see the notes after them.", "structure": {"cell": {"a": 6.38, "b": 3.532, "c": 7.151, "beta": 109.55}, "sites": [["Na", "2a", 0.1294, 0, 0.2143], ["V", "2a", 0.3638, 0.0394, 0.7854], ["O", "2a", 0.2162, 0.0427, 0.5582], ["O", "2a", 0.4065, 0.5116, 0.8598], ["F", "2a", 0.1237, 0.9988, 0.8873], ["F", "2a", 0.3587, 0.4985, 0.2423]], "relaxed_in": "r²SCAN", "starting_structure": "a measured one from the Crystallography Open Database"}, "values": {"stable_charges": null, "transition_levels": null}, "ground_state": {"method": "r²SCAN", "program": "our DFT code", "energy_above_hull_meV_per_atom": 0, "magnetic_order": "none"}, "notes_on_the_results": {"notes": ["VASP then ran DD-RSH-CAM on three of the defect's structures and on the perfect cell, with the atoms held. Those are the states that were stable in r²SCAN or might become so, with any other spin that lay lowest in PBEsol but that neither of the two could hold, and the hybrid hasn't tested any other charge. The valence-band top is the perfect cell's highest level, moved by r²SCAN's step from its k-point to the true top, and the gap of 6.2 eV is DD-RSH-CAM's by our DFT code. DD-RSH-CAM's share of exact exchange falls from 100% at short range to 31% at long range, which is the inverse of the crystal's electronic permittivity, and is half way between at 0.4 Å. Where a band edge is made of d levels whose shell isn't full, DD-RSH-CAM's gap can be far too wide: by 1 to 3 eV in the monoxides from MnO to NiO (Liu et al., 2020, J. Phys.: Condens. Matter 32, 015502). In our tests it is 0.7 eV too wide in TiO₂, whose shell is empty, and in LiCoO₂, whose cobalt has no moment, it is 6.5 eV where HSE06 gives 4.2.", "Its levels in DD-RSH-CAM aren't settled, since not every run finished soundly.", "Counting from the valence-band top, the study from r²SCAN's energies, in HSE06's gap of 3.9 eV, has (+4/+3) at 1.02 eV; (+3/+2) at 2.13 eV; (+2/+1) not settled; (+1/0) not settled. That puts (+4/+3) 2.84 eV and (+3/+2) 1.73 eV below HSE06's conduction-band bottom. Not all of that study's levels are settled.", "These further numbers aren't settled. By DD-RSH-CAM's own states, at +4 and +3, (+4/+3) lies 0.99 eV above the valence-band top."], "on_the_method": {"known_error": "This sort of defect wasn't checked systematically, but donors' levels deeper than 0.1 eV were 0.4 eV from measured ones on average, and anion vacancies' 0.2 eV."}}, "run_times": {"this_property": ["Our DFT code, r²SCAN DFPT permittivity and Born charges with their ground state (12 atoms, 60 k-points, further k-points of its own for the field's response): 14 s on 16 vCPUs (AMD EPYC).", "Our DFT code, RPA@r²SCAN dielectric matrix at one q-point with its ground state (12 atoms, 4 k-points, 633 empty bands, 150 eV screening cutoff): 13 s on 16 vCPUs (AMD EPYC).", "Our DFT code, DD-RSH-CAM single point (12 atoms, 60 k-points): 53 s on 16 vCPUs (AMD EPYC).", "Our DFT code, DD-RSH-CAM's screened stand-in single point with band energies (12 atoms, 60 k-points, bands at 4 k-points): 72 s on 16 vCPUs (AMD EPYC).", "Our DFT code, r²SCAN single point (12 atoms, 60 k-points): 9 s on 4 vCPUs (AMD EPYC).", "Our DFT code, HSE06 single point with band energies (12 atoms, 60 k-points, bands at 4 k-points): 59 s on 16 vCPUs (AMD EPYC).", "Our DFT code, r²SCAN single point with band energies (12 atoms, 128 k-points, bands at 4 k-points): 13 s on 4 vCPUs (AMD EPYC).", "Our DFT code, r²SCAN DFPT Γ-point phonons, permittivity and Born charges with their ground state (12 atoms, 60 k-points, further k-points of its own for the field's response): 30 s on 16 vCPUs (AMD EPYC).", "pydefect, finite-size charge corrections, 21 runs: 2 to 3 s each on 4 vCPUs (AMD EPYC), summing to 59 s.", "Its runs, timed or not, include those on the perfect crystal, and the semilocal search for the defect's structures."]}}